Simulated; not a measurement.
{"formula": "Ti2Fe2Co2GaAl", "space_group": "P-4m2", "property": "relaxed structure and formation energy", "method": {"name": "r²SCAN", "program": "dft", "known_error": "On alloys and other crystals with few anions or none in our tests, it missed measured formation enthalpies by 0.05 eV per atom and volumes by 1.5% on average. Its competing phases and elements may have used one too. Put on one zero, their energies agreed within 0.13 meV per atom in nine of ten, but about one magnetic run in fifty ended in another state."}, "notes": ["A learned potential took the relaxation's first steps, and DFT finished it. No distortion of lower symmetry was looked for, except any that an order of spins or orbitals brings, so the crystal may be unstable against one.", "The hull is built from a list of measured and predicted phases of these elements, in the same method. Most of those were relaxed by a learned potential and then loosely by DFT, which in a few left the potential's cell as it was.", "In our tests the cohesive energies of 22 transition metals missed by 0.4 eV per atom on average, and a compound carries its elements' errors in proportion.", "A label such as Ti1 counts that element's sites, in the structure's order.", "Our list of phases has no other structure of this formula, so none was compared.", "r²SCAN puts the magnetic metals Cr, Fe and Co too low in energy beside many of their compounds, so one that has been made can seem unstable, most of all where that element is among its competing phases. In our tests, the formation energies of CoSb, Co₂P, Zr₂Co, HfCo₂, FeGe, FeSi and Cr₃Si lay about 0.1 to 0.2 eV per atom above measured ones, but those of Pt's alloys with Cr or Fe (CrPt₃, FePt, FePt₃ and Fe₃Pt) lay about as far below.", "In an intermetallic compound, boride, carbide or silicide of a transition metal, the gap in r²SCAN can be too wide as well as too narrow."], "caution": "Some of these results are doubtful; see the notes after them.", "values": {"formation_energy_eV_per_atom": -0.411, "energy_above_hull_meV_per_atom": 36, "cohesive_energy_eV_per_atom": 4.73, "band_gap_eV": 0.26, "gap_is_direct": true, "least_direct_gap_eV": 0.26, "density_g_per_cm3": 7.34, "volume_Å3_per_atom": 11.94, "magnetic_order": "none", "dimensions_of_bonding": 3, "is_polar": false, "nearest_neighbours_Å": {"Co–Al": 2.49, "Ti–Co": 2.49, "Ti–Fe": 2.49, "Fe–Ga": 2.5}, "neighbours": {"Ti1": "4 Fe at 2.50 Å, 4 Co at 2.50 Å, 4 Ga at 2.88 Å and 2 Al at 2.88 Å", "Ti2": "4 Co at 2.49 Å, 4 Fe at 2.49 Å, 4 Al at 2.88 Å and 2 Ga at 2.88 Å", "Fe": "4 Ti (2 at 2.49 and 2 at 2.50 Å), 2 Al at 2.49 Å, 2 Ga at 2.50 Å and 6 Co (1 at 2.86, 4 at 2.88 and 1 at 2.90 Å)", "Co": "4 Ti (2 at 2.49 and 2 at 2.50 Å), 2 Al at 2.49 Å, 2 Ga at 2.50 Å and 6 Fe (1 at 2.86, 4 at 2.88 and 1 at 2.90 Å)", "Ga": "4 Fe at 2.50 Å, 4 Co at 2.50 Å and 6 Ti at 2.88 Å", "Al": "4 Co at 2.49 Å, 4 Fe at 2.49 Å and 6 Ti at 2.88 Å"}, "lowest_mixture_of_other_formulas": [{"formula": "Co2TiAl", "space_group": "Fm-3m", "share_of_atoms": 0.5, "formation_energy_eV_per_atom": -0.604, "structure_is_from": "the Materials Project"}, {"formula": "Ti2Fe3Ga", "space_group": "P6_3/mmc", "share_of_atoms": 0.292, "formation_energy_eV_per_atom": -0.316, "structure_is_by_analogy": true}, {"formula": "Fe3Ga", "space_group": "Pm-3m", "share_of_atoms": 0.139, "formation_energy_eV_per_atom": -0.126, "structure_is_from": "the Materials Project"}, {"formula": "Ti2Ga3", "space_group": "P4/m", "share_of_atoms": 0.069, "formation_energy_eV_per_atom": -0.507, "structure_is_from": "the Materials Project"}], "energy_above_that_mixture_meV_per_atom": 36}, "structure": {"cell": {"a": 4.072, "c": 5.76}, "sites": [["Ti", "1a", 0, 0, 0], ["Ti", "1c", 0.5, 0.5, 0.5], ["Fe", "2g", 0, 0.5, 0.2512], ["Co", "2g", 0, 0.5, 0.7483], ["Ga", "1b", 0.5, 0.5, 0], ["Al", "1d", 0, 0, 0.5]], "relaxed_in": "r²SCAN", "before_relaxation": {"source": "a calculated one from the Open Quantum Materials Database", "space_group": "P-4m2", "cell": {"a": 4.104, "c": 5.805}, "sites": [["Ti", "1a", 0, 0, 0], ["Ti", "1c", 0.5, 0.5, 0.5], ["Fe", "2g", 0, 0.5, 0.2502], ["Co", "2g", 0, 0.5, 0.7497], ["Ga", "1b", 0.5, 0.5, 0], ["Al", "1d", 0, 0, 0.5]]}}, "notes_on_the_results": {"notes": ["With a gap as narrow as this crystal's, r²SCAN can put the wrong valley lowest, as it does in Ge.", "The formation energy is relative to ω-Ti (lower in r²SCAN than its usual form), ferromagnetic bcc Fe, ferromagnetic fcc Co (lower in r²SCAN than its usual form), α-Ga and fcc Al.", "No lower state came from starting with parallel or opposed spins.", "The band gap is direct, at Γ. The conduction bands are as low at Z, to within 0.01 eV."]}, "run_times": {"relaxation_and_ground_state": ["The learned potential PET-OMat, first guess at the structure, which DFT may not use (8 atoms): 7 s on 4 vCPUs (AMD EPYC).", "r²SCAN single point, 8 runs: from 10 s (8 atoms, 245 k-points, light settings) to 58 s (16 atoms, 196 k-points, spin-polarised, light settings) on 4 vCPUs (AMD EPYC), summing to 3.7 min.", "r²SCAN single point (16 atoms, 200 k-points, spin-polarised, light settings): 27 s on 16 vCPUs (AMD EPYC).", "r²SCAN relaxation (8 atoms, 245 k-points, 6 steps): 19 s on 4 vCPUs (AMD EPYC).", "r²SCAN relaxation, 2 runs (8 atoms, 360 k-points, spin-polarised, 8 steps): 33 to 34 s each on 16 vCPUs (AMD EPYC).", "r²SCAN single point, 2 runs (8 atoms, spin-polarised, light settings): 59 s (392 k-points) and 71 s (400 k-points) on 4 vCPUs (AMD EPYC).", "r²SCAN single point with band energies, 3 runs (8 atoms, 256 k-points): from 10 s (bands at 3 k-points) to 24 s (bands at 144 k-points) on 4 vCPUs (AMD EPYC), summing to 48 s.", "Together these used 53 vCPU-minutes."]}}